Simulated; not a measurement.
{"formula": "Ti3Ni4Ga", "space_group": "P4/mmm", "property": "optical response and colour of a metal", "method": {"name": "r²SCAN", "program": "dft", "known_error": "In our tests on 21 metals, its reflectance near 633 nm missed the measured one by 4 percentage points in the median, but by 19 to 28 in copper, TiN and AuAl₂, and in an earlier test by 38 in VN."}, "notes": ["The spectrum is that of independent particles, without local fields or spin–orbit coupling. The free electrons' damping isn't calculated, but taken as 0.1 eV. The transitions between bands are smeared by 0.1 eV, and their lifetimes, which would smooth peaks and dips, are left out.", "A reflectance is a flat surface's at normal incidence, and the colour is that of its mirror reflection in daylight. They and ε are means over polarisations. The film is free-standing and has that mean ε, and the sunlight is AM1.5G. The sphere is far smaller than the wavelength, and a value for a range is a mean over photon energy. The dip is the lowest clear local minimum from 390 to 750 nm, and its place is only rough.", "The lowest plasmon is taken as the first energy at which ε₁ rises through zero with an ε₂ under 2, or under 5 if that zero is sharp. The strongest peak of energy loss can lie far higher. Over 8 eV ε₁ often grazes zero, so the plasmon can be many eV wide, and another zero could have counted. Its energy hasn't been tested against measurement."], "structure": {"cell": {"a": 4.209, "c": 5.863}, "sites": [["Ti", "1a", 0, 0, 0], ["Ti", "1b", 0, 0, 0.5], ["Ti", "1c", 0.5, 0.5, 0], ["Ni", "4i", 0, 0.5, 0.2435], ["Ga", "1d", 0.5, 0.5, 0.5]], "relaxed_in": "r²SCAN", "starting_structure": "a calculated one from the Alexandria database"}, "values": {"unscreened_plasma_energy_of_free_electrons_eV": 4.06, "least_unscreened_plasma_energy_over_polarisations_eV": 3.77, "polarisation_of_plasmon_and_onset": "along c", "lowest_plasmon_eV": 15.11, "interband_onset_eV": null, "reflectance_percent": {"450 nm": 50, "550 nm": 47, "633 nm": 43, "650 nm": 42}, "permittivity_at_633_nm": {"ε1": 9.7, "ε2": 14}, "dip_in_reflectance": {"wavelength_nm": 730, "reflectance_percent": 41}, "interband_ε2": {"0.5 eV": 82, "0.75 eV": 40, "1 eV": 27, "1.25 eV": 15, "1.5 eV": 12, "2 eV": 15, "3 eV": 18, "5 eV": 8.4}, "colour_CIELAB": {"L*": 74, "a*": -2, "b*": -4, "C*": 4}, "sunlight_absorbed_by_an_opaque_piece_percent": 46, "daylight_through_a_10_nm_film_percent": 24, "width_of_hyperbolic_range_eV": 0.0, "absorption_of_a_small_sphere_in_water_um2_per_um3": {"400 to 700 nm": 10, "700 to 1350 nm": 7.9}, "mean_interband_ε2_from_800_to_2500_nm": 30}, "ground_state": {"method": "r²SCAN", "program": "dft", "energy_above_hull_meV_per_atom": 85, "magnetic_order": "none"}, "notes_on_the_results": {"notes": ["The free electrons' plasma energy is 4.06 eV (3.8 across c and 4.6 along c). The plasmon is given for light polarised along c, where the crystal conducts best. That polarisation's ε₁ first rises through zero at 1.57 eV, but with an ε₂ of 13 that is too damped to count as a plasmon. The lowest zero that is sharp, or has little loss, is the plasmon at 15.11 eV.", "Up to 8 eV, the mean ε₂ of the transitions between bands has a local peak of 22 at 3.6 eV. For light polarised along c, the ε₂ of the transitions between bands is already over 1 at 0.3 eV, the lowest energy that is looked at, so no onset is given. A clear window, in which it stays under 1 just above the plasmon, is looked for only where the plasmon lies under 5 eV.", "At 633 nm, depending on the polarisation, it reflects 44% across c and 41% along c, a contrast of 3 points.", "Between 0.5 and 5 eV, a small sphere of it in water absorbs with its most prominent peak at 1.47 eV, where its cross-section for each volume is 12 μm² per μm³ and ε is 0.32 + 12i for the polarisation that absorbs most. By 5 eV that cross-section has risen further, to 54. The sphere's plasmon needs ε₁ near −3.5 and a small ε₂.", "From 3.59 eV to 3.74 eV, ε₁ is negative for one polarisation and positive for another, and that is the widest of several such stretches. But to count as hyperbolic it has to be larger in size than ε₂ in both, and no such range is 0.05 eV wide. Within that stretch it comes nearest at 3.70 eV, where ε is −1.0 + 19i across c and 1.6 + 26i along c."]}, "run_times": {"this_property": ["r²SCAN single point with independent-particle optics (8 atoms, 576 k-points, 132 bands, k·p interpolation between the k-points): 1.7 min on 4 vCPUs (AMD EPYC)."]}}